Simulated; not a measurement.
{"formula": "Cs2Ni2US4", "space_group": "C2/m", "property": "plasma frequency and Fermi velocity", "method": {"name": "r²SCAN", "program": "The DFT code and BoltzTraP2 26.3.1", "known_error": "In our tests on 28 metals, its plasma frequencies missed the measured ones by 13% in the median and were mostly too high, most of all in the magnets Fe and FeSn, at 1.7 and 2.6 times the measured."}, "notes": ["BoltzTraP2 interpolated the bands from 713 irreducible k-points. The sums over the Fermi surface are at 300 K, without spin–orbit coupling. The plasma frequency is Drude's, unscreened. All electrons are taken to have one mean free path λ, which isn't calculated. Correlations that make electrons heavier are left out.", "In reality an actinide's 5f bands are much changed by spin–orbit coupling and by correlation, which are left out, so these figures are only a rough guide wherever those bands reach the Fermi level.", "These are the figures of the magnetic order that is given, and can change much with that order.", "The remaining notes are on the crystal's structure and ground state.", "A partly filled 5f shell has several states in r²SCAN, and a calculation can end in one that is up to 0.1 eV per atom above the lowest, with another gap and another ranking of the magnetic orders. In our tests, r²SCAN's volumes for metals with moments on uranium ran from 4% too small to 7% too large.", "DFT can miss strong correlation in the 5f bands of uranium, so the real states at the Fermi level may be quite different.", "r²SCAN can give a metal moments that are too large, or that the real one lacks, and can choose the wrong order."], "caution": "The crystal's structure or ground state is in some doubt; see the notes after the results.", "values": {"plasma_frequency_eV": 1.25, "rms_fermi_velocity_1e5_m_per_s": 1.89, "resistivity_times_mean_free_path_1e-16_ohm_m2": 62.1, "lowest_plasma_frequency_eV": 0.33, "highest_plasma_frequency_eV": 1.93, "resistivity_times_mean_free_path_along_best_axis_1e-16_ohm_m2": 28.0, "resistivity_times_mean_free_path_along_worst_axis_1e-16_ohm_m2": 736, "spin_polarisation_of_current_percent": 100}, "structure": {"cell": {"a": 14.422, "b": 3.956, "c": 8.129, "beta": 108.41}, "sites": [["Cs", "4i", 0.1405, 0, 0.5598], ["Ni", "4i", 0.3167, 0, 0.0129], ["U", "2a", 0, 0, 0], ["S", "4i", 0.1957, 0, 0.1393], ["S", "4i", 0.4725, 0, 0.2118]], "relaxed_in": "r²SCAN", "starting_structure": "a calculated one from the Alexandria database"}, "ground_state": {"method": "r²SCAN", "program": "dft", "energy_above_hull_meV_per_atom": 34, "magnetic_order": "ferrimagnetic", "kind_of_order_is_decided_in_this_method": false}, "notes_on_the_results": {"notes": ["The plasma frequency is 1.93 eV along b, 0.95 along a and 0.33 normal to the ab plane, with a root mean square of 1.25.", "The resistivity times λ is 28.0 × 10⁻¹⁶ Ω m² along b, 89.1 along a and 736 normal to the ab plane, with a harmonic mean of 62.1.", "The mean plasma frequency is 0.00 eV for the spin of the positive moments and 1.25 eV for the spin of the negative moments, which add in squares. In these sums the two spins have 0.00 and 0.41 states per eV and atom. With one relaxation time, the current's spin polarisation is 100%, in favour of the spin of the negative moments.", "The remaining notes are on the crystal's structure and ground state.", "The ground state's moments on uranium are the spins alone, without the orbital moments that spin–orbit coupling brings. The real moments on uranium, and their order, may be quite different, and in many such metals they vanish."]}, "run_times": {"this_property": ["r²SCAN single point with band energies, 5 runs (9 atoms, 432 k-points, spin-polarised): from 24 s (bands at 109 k-points) to 85 s (bands at 320 k-points) on 16 vCPUs (Intel Xeon), summing to 4.5 min.", "BoltzTraP2, band interpolation and Boltzmann transport, 3 runs (9 atoms, 9 bands): from 3 s (109 irreducible k-points) to 7 s (713 irreducible k-points) on 4 vCPUs (Intel Xeon), summing to 13 s.", "Together these used 72 vCPU-minutes."]}}